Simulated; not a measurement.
{"formula": "HgTe", "space_group": "Fm-3m", "property": "relaxed structure and formation energy", "method": {"name": "r²SCAN+rVV10", "program": "our DFT code", "known_error": "On compounds with a large volume per atom in our tests, it missed measured formation enthalpies by 0.06 eV per atom and volumes by 1.7% on average. Its competing phases and elements may have used any of our builds. Put on one zero, their energies agreed within 0.13 meV per atom in nine of ten, but about one magnetic run in fifty ended in another state."}, "notes": ["A learned potential took the relaxation's first steps, and DFT finished it. No distortion of lower symmetry was looked for, except any that an order of spins or orbitals brings, so the crystal may be unstable against one.", "The values with spin–orbit coupling rest on a further run, with no atom moved. All the others leave it out. In our tests on six compounds, our DFT code and VASP differed by 0.01 eV per atom on average in the coupling's effect on the formation energy.", "The hull is built from a list of measured and predicted phases of these elements, in the same method. Most of those were relaxed by a learned potential and then loosely by DFT, which in a few left the potential's cell as it was.", "The states at the Fermi level are averaged over about 0.1 eV.", "A real form can lie above another if it is made at high pressure or temperature. DFT can also misrank two forms, as r²SCAN puts rutile above anatase, and hcp Co above bcc."], "caution": "Some of these results are doubtful; see the notes after them.", "values": {"formation_energy_eV_per_atom": -0.067, "energy_above_hull_meV_per_atom": 94, "cohesive_energy_eV_per_atom": 1.69, "band_gap_eV": 0.0, "states_at_fermi_level_per_eV_per_atom": 0.6, "unenhanced_sommerfeld_coefficient_mJ_per_K2_per_mol_of_atoms": 1.41, "density_g_per_cm3": 9.87, "volume_Å3_per_atom": 27.61, "magnetic_order": "none", "formation_energy_with_spin_orbit_eV_per_atom": -0.08, "band_gap_with_spin_orbit_eV": 0.0, "states_at_fermi_level_with_spin_orbit_per_eV_per_atom": 0.56, "dimensions_of_bonding": 3, "is_polar": false, "nearest_neighbours_Å": {"Hg–Te": 3.02}, "neighbours": {"Hg": "6 Te at 3.02 Å [HgTe₆ octahedron]", "Te": "6 Hg at 3.02 Å"}, "lowest_mixture_of_other_formulas": [{"formula": "Hg5Te", "space_group": "Cmmm", "share_of_atoms": 0.6, "formation_energy_eV_per_atom": -0.007, "structure_is_from": "Alexandria"}, {"formula": "Te", "share_of_atoms": 0.4}], "energy_above_that_mixture_meV_per_atom": -63}, "measured": ["Measured on HgTe (phase not stated): band gap 0.0 eV (zero-gap material).", "Measured on HgTe (F-43m): band gap 0 eV (a semimetal, at an unstated temperature).", "Measured on HgTe (F-43m): cohesive energy 295 kJ/mol (heats of formation).", "Measured on HgTe (F-43m): cohesive energy 1.65 eV per atom.", "Measured on HgTe (F-43m): density 8.081 g/cm³ (single crystal, 290 K).", "Measured on HgTe (zincblende, F-43m): density 8.07 g/cm³.", "Measured on HgTe (F-43m): density 8.079 g/cm³ (single crystal, 290 K).", "Measured on HgTe (F-43m): formation enthalpy -7.6 kcal/mol, or -0.165 eV/atom (298 K).", "Measured on HgTe (F-43m): formation enthalpy -7.6 kcal/mol (298 K).", "Measured on HgTe (F-43m): volume 33.70 Å³/atom (diffraction).", "Measured on HgTe (F-43m): volume 33.50 Å³/atom (diffraction)."], "structure": {"cell": {"a": 6.045}, "sites": [["Hg", "4a", 0, 0, 0], ["Te", "4b", 0.5, 0.5, 0.5]], "relaxed_in": "r²SCAN+rVV10", "before_relaxation": {"source": "a calculated one from the Materials Project", "space_group": "Cmcm", "cell": {"a": 5.985, "b": 6.934, "c": 5.798}, "sites": [["Hg", "4c", 0, 0.157, 0.25], ["Te", "4c", 0, 0.7152, 0.25]]}}, "notes_on_the_results": {"notes": ["The crystal's relaxation moved far from the starting structure.", "The crystal's relaxation began in space group Cmcm with 4 atoms in the primitive cell, and ended within 0.03 Å of the higher symmetry of space group Fm-3m.", "Through its 6 Te, Hg shares edges with 12 Hg, and corners with 6 Hg (Hg–Te–Hg 180°).", "The formation energy is relative to solid Hg and trigonal Te.", "The crystal lies 94 meV per atom above another structure of this formula, a measured one (COD 1537778) in space group F-43m. That structure has a formation energy of −0.161 eV per atom and 34.8 Å³ per atom, and is listed with 2 atoms in its primitive cell. On its own mesh of k-points, that structure's gap is zero in r²SCAN+rVV10.", "The relaxed crystal is itself among the listed phases, one from the Materials Project, and the Materials Project or the COD lists a sample in that entry's space group, which needn't be the relaxed crystal's.", "No lower state came from starting with parallel spins. The first, coarse run had moments, which died in the relaxation."]}, "run_times": {"relaxation_and_ground_state": ["Our DFT code, r²SCAN+rVV10 single point, 8 runs: from 3 s (2 atoms, 1,024 k-points, spin-polarised, light settings) to 9 s (4 atoms, 256 k-points, spin-polarised, light settings) on 4 vCPUs, summing to 40 s.", "Our DFT code, r²SCAN+rVV10 relaxation, 5 runs: from 6 s (2 atoms, 12×12×12 k-mesh, spin-polarised, 4 steps) to 29 s (4 atoms, 392 k-points, 6 steps) on 4 vCPUs, summing to 71 s.", "Our DFT code, r²SCAN+rVV10 relaxation (4 atoms, 1,944 k-points, 5 steps): 16 s on 16 vCPUs (Intel Xeon).", "Our DFT code, r²SCAN+rVV10 single point with band energies (2 atoms, 9×9×9 k-mesh, bands at 132 k-points): 5 s on 4 vCPUs (Intel Xeon 6975P-C).", "Our DFT code, r²SCAN+rVV10 single point with density of states (2 atoms, 14×14×14 k-mesh): 15 s on 4 vCPUs (AMD EPYC 7R43).", "Our DFT code, r²SCAN+rVV10+SOC single point with density of states (2 atoms, 14×14×14 k-mesh): 14 s on 4 vCPUs (Intel Xeon 6975P-C).", "Together these used 14 vCPU-minutes."]}}